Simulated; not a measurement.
{"formula": "Hf2Nb3Ge4", "space_group": "P2_1/c", "property": "relaxed structure and formation energy", "method": {"name": "r²SCAN", "program": "dft", "known_error": "On alloys and other crystals with few anions or none in our tests, it missed measured formation enthalpies by 0.05 eV per atom and volumes by 1.5% on average. Its competing phases and elements may have used any of our builds. Put on one zero, their energies agreed within 0.13 meV per atom in nine of ten, but about one magnetic run in fifty ended in another state."}, "notes": ["A learned potential took the relaxation's first steps, and DFT finished it. No distortion of lower symmetry was looked for, except any that an order of spins or orbitals brings, so the crystal may be unstable against one.", "The values with spin–orbit coupling rest on a further run, with no atom moved. All the others leave it out.", "The hull is built from a list of measured and predicted phases of these elements, in the same method. Most of those were relaxed by a learned potential and then loosely by DFT, which in a few left the potential's cell as it was.", "In our tests the cohesive energies of 22 transition metals missed by 0.4 eV per atom on average, and a compound carries its elements' errors in proportion.", "The states at the Fermi level are averaged over about 0.1 eV.", "A label such as Nb1 counts that element's sites, in the structure's order.", "The formation energy is relative to hcp Hf, bcc Nb and diamond Ge."], "caution": "Some of these results are doubtful; see the notes after them.", "structure": {"cell": {"a": 6.971, "b": 6.967, "c": 6.833, "beta": 110.06}, "sites": [["Hf", "4e", 0.314, 0.1703, 0.4462], ["Nb", "2a", 0, 0, 0], ["Nb", "4e", 0.2503, 0.675, 0.256], ["Ge", "4e", 0.013, 0.1318, 0.6347], ["Ge", "4e", 0.421, 0.5334, 0.6534]], "relaxed_in": "r²SCAN", "before_relaxation": {"source": "a calculated one from the Alexandria database", "space_group": "P2_1/c", "cell": {"a": 7.012, "b": 7.01, "c": 6.867, "beta": 110.09}, "sites": [["Hf", "4e", 0.3143, 0.1699, 0.4468], ["Nb", "2a", 0, 0, 0], ["Nb", "4e", 0.2508, 0.6745, 0.2559], ["Ge", "4e", 0.0139, 0.1329, 0.6356], ["Ge", "4e", 0.4203, 0.5332, 0.6534]]}}, "values": {"formation_energy_eV_per_atom": -0.691, "energy_above_hull_meV_per_atom": 0, "cohesive_energy_eV_per_atom": 5.97, "band_gap_eV": 0.0, "states_at_fermi_level_per_eV_per_atom": 0.34, "unenhanced_sommerfeld_coefficient_mJ_per_K2_per_mol_of_atoms": 0.8, "density_g_per_cm3": 9.87, "volume_Å3_per_atom": 17.32, "magnetic_order": "none", "formation_energy_with_spin_orbit_eV_per_atom": -0.692, "band_gap_with_spin_orbit_eV": 0.0, "states_at_fermi_level_with_spin_orbit_per_eV_per_atom": 0.35, "dimensions_of_bonding": 3, "is_polar": false, "nearest_neighbours_Å": {"Ge–Ge": 2.56, "Nb–Ge": 2.57, "Hf–Ge": 2.76}, "neighbours": {"Hf": "7 Ge at 2.76 to 3.01 Å, 8 Nb at 3.21 to 3.74 Å and 3 Hf (1 at 3.40 and 2 at 3.59 Å)", "Nb1": "6 Ge (2 at 2.69, 2 at 2.72 and 2 at 2.77 Å), 4 Nb (2 at 3.02 and 2 at 3.05 Å) and 4 Hf (2 at 3.28 and 2 at 3.30 Å)", "Nb2": "6 Ge at 2.57 to 2.75 Å, 4 Nb (1 at 3.02, 1 at 3.05 and 2 at 3.57 Å) and 6 Hf at 3.21 to 3.74 Å", "Ge1": "1 Ge at 2.56 Å, 5 Nb at 2.58 to 2.72 Å and 3 Hf (1 at 2.79, 1 at 2.83 and 1 at 3.01 Å)", "Ge2": "4 Nb at 2.57 to 2.77 Å, 1 Ge at 2.72 Å and 4 Hf at 2.76 to 3.00 Å"}, "lowest_mixture_of_other_formulas": [{"formula": "Hf3Nb2Ge4", "space_group": "Pnma", "share_of_atoms": 0.667, "formation_energy_eV_per_atom": -0.715, "structure_is_from": "the Materials Project"}, {"formula": "Nb5Ge3", "space_group": "I4/mcm", "share_of_atoms": 0.254, "formation_energy_eV_per_atom": -0.555, "structure_is_from": "Alexandria"}, {"formula": "NbGe2", "space_group": "P6_222", "share_of_atoms": 0.079, "formation_energy_eV_per_atom": -0.329, "structure_is_from": "the Materials Project"}], "energy_above_that_mixture_meV_per_atom": -48}, "notes_on_the_results": {"notes": ["Another structure of this formula, one from the Materials Project in space group Pnma, lies 3 meV per atom below the crystal, which counts as a tie, and has nearly the same volume.", "No lower state came from starting with parallel or opposed spins."]}, "run_times": {"relaxation_and_ground_state": ["The learned potential PET-MAD, first guess at the structure, which DFT may not use (18 atoms): 12 s on 4 vCPUs (AMD EPYC).", "r²SCAN single point (18 atoms, 36 k-points, spin-polarised): 34 s on 4 vCPUs (Intel Xeon).", "r²SCAN single point, 12 runs: from 11 s (18 atoms, 5×5×5 k-mesh, light settings) to 95 s (36 atoms, 63 k-points, spin-polarised, light settings) on 16 vCPUs (Intel Xeon), summing to 7.5 min.", "r²SCAN relaxation (18 atoms, 150 k-points, 6 steps): 40 s on 16 vCPUs (Intel Xeon).", "r²SCAN single point with band energies (18 atoms, 150 k-points, bands at 234 k-points): 52 s on 16 vCPUs (Intel Xeon).", "r²SCAN single point with density of states (18 atoms, 72 k-points, 576-point k-mesh for the density of states): 31 s on 16 vCPUs (Intel Xeon).", "r²SCAN+SOC single point with density of states (18 atoms, 72 k-points, 576-point k-mesh for the density of states): 2.5 min on 16 vCPUs (Intel Xeon).", "Together these used 3.3 vCPU-hours."]}}